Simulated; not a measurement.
{"formula": "Ba3Sr4Au2", "space_group": "C2/m", "property": "magnetic ground state among collinear orders", "method": {"name": "r²SCAN", "program": "dft", "known_error": "On metals with no moment on V to Ni or in an f shell in our tests, it told rightly whether a magnet has a net moment or is an antiferromagnet in 4 of 7, gave moments to 7 of 18 that have no magnetic order, and made weak magnets' moments several times too large. Its competing phases and elements may have used any of our builds. Put on one zero, their energies agreed within 0.13 meV per atom in nine of ten, but about one magnetic run in fifty ended in another state."}, "notes": ["The moments are spins alone, and a site's is that within a sphere whose radius is about 0.4 of its atom's shortest bond.", "A label such as Ba1 counts that element's sites, in the structure's order.", "The values with spin–orbit coupling rest on a further run, with no atom moved and the spins started along c. All the others leave it out.", "r²SCAN can give a metal moments that are too large, or that the real one lacks, and can choose the wrong order."], "caution": "Some of these results are doubtful; see the notes after them.", "structure": {"cell": {"a": 21.373, "b": 4.546, "c": 10.861, "beta": 117.44}, "sites": [["Ba", "2a", 0, 0, 0], ["Ba", "4i", 0.3594, 0, 0.176], ["Sr", "4i", 0.0727, 0, 0.4282], ["Sr", "4i", 0.2927, 0, 0.6941], ["Au", "4i", 0.3195, 0, 0.4295]], "relaxed_in": "r²SCAN", "starting_structure": "a calculated one from the Alexandria database"}, "values": {"magnetic_order": "ferromagnetic", "kind_of_order_is_decided_in_this_method": false, "net_moment_μB_per_formula_unit": 0.51, "magnetisation_T": 0.013, "site_moments_μB": {"Ba1": -0.03, "Ba2": 0.04}, "spin_polarisation_at_fermi_level_percent": -5, "with_spin_orbit": {"net_spin_moment_μB_per_formula_unit": 0.5}, "without_it_on_the_same_k_points": {"net_spin_moment_μB_per_formula_unit": 0.48}, "list_of_orders": [{"order": "weak moments", "energy_meV_per_magnetic_atom": 0}, {"order": "no moments", "energy_meV_per_magnetic_atom": 42}]}, "ground_state": {"method": "r²SCAN", "program": "dft", "energy_above_hull_meV_per_atom": 44}, "notes_on_the_results": {"notes": ["By their coarse meshes of k-points, the list's energies can be several meV off.", "The polarisation is averaged over about 0.1 eV, and is negative since it favours the minority spin.", "The magnetic order is undecided, since no order with opposed spins was tried. The values are for parallel spins.", "This is the lowest state found from two collinear starts. The list's distances and energies, per Ba, are from rougher runs with fewer k-points, on the structure relaxed from parallel spins. With the two compared states relaxed and with the full k-points, the best other state, which has no moments, lies 41 meV per Ba higher. Most of the moment lies outside the spheres of the atoms that count as magnetic, so these energies aren't couplings between those atoms' spins."]}}